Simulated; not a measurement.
{"formula": "K3LiZn2F9", "space_group": "P-3m1", "property": "magnetocrystalline anisotropy and orbital moments", "method": {"name": "r²SCAN with spin–orbit coupling, by second variation with a local stand-in for r²SCAN's exchange–correlation kernel in the spins' response", "program": "dft", "known_error": "On 20 ferromagnetic metals in our tests, given their measured structures and orders, it had the measured easy direction for 15 and the anisotropy constant within a factor of two for 10, but another order can reverse its sign."}, "notes": ["These values belong to the calculated collinear order, which may well not be the real one, and another order would have others.", "The finest k-mesh has 2,304 points, with 111 empty bands and a smearing of 0.1 eV.", "An element's sites are numbered as they come in the structure.", "The remaining notes are on the crystal's structure and ground state.", "Without a U, r²SCAN can turn an insulating oxide or halide with moments into a metal.", "r²SCAN can give a metal moments that are too large, or that the real one lacks, and can choose the wrong order."], "caution": "The crystal's structure or ground state is in some doubt; see the notes after the results.", "values": {"anisotropy_constant_MJ_per_m3": null}, "structure": {"cell": {"a": 5.632, "c": 6.935}, "sites": [["K", "1a", 0, 0, 0], ["K", "2d", "1/3", "2/3", 0.3461], ["Li", "1b", 0, 0, 0.5], ["Zn", "2d", "1/3", "2/3", 0.8289], ["F", "3e", 0.5, 0, 0], ["F", "6i", 0.1681, 0.8319, 0.6741]], "relaxed_in": "r²SCAN", "starting_structure": "a calculated one from the Alexandria database"}, "ground_state": {"method": "r²SCAN", "program": "dft", "energy_above_hull_meV_per_atom": 0, "magnetic_order": "ferromagnetic", "kind_of_order_is_decided_in_this_method": false}, "notes_on_the_results": {"notes": ["None of the figures below is given as a value, since it is an oxide or a halide that comes out as a metal, which is often false and then spoils the anisotropy.", "Spin–orbit coupling is added to the collinear state by second variation. In r²SCAN the spin moments within atomic spheres are Zn 0.17, F1 0.09, F2 0.07 μB. The net spin moment gives μ₀M = 0.06 T.", "The easy axis comes out as c. Spins at right angles to it, along a, cost 0.0002 meV per magnetic atom more, so K = 0.0003 MJ/m³, to within about 0.0001 from the k-points and their smearing.", "Orbital moments within atomic spheres, in second variation, with the spins along c and then along a, and positive where parallel to the atom's spin: Zn 0.013 and 0.013 μB.", "The remaining notes are on the crystal's structure and ground state.", "The magnetic order is undecided, since the lowest states are too close to rank with confidence.", "The Zn ions lie on a symmetry axis and, by a rough count from the net moment, may have their d level partly filled, and no run started from a Jahn–Teller distortion that alternates from ion to ion. So r²SCAN could have missed a gap that needs such a distortion, or an order of the orbitals or charges.", "The ground state's Fermi level lies about 0.2 eV below a gap of about 6.2 eV, with 1 hole between them for every 15 atoms."]}, "run_times": {"this_property": ["r²SCAN single point with force-theorem magnetic anisotropy, 2 runs (15 atoms, 288 k-points, spin-polarised): 45 s and 2.4 min (2,304-point k-mesh for the non-self-consistent bands) on 16 vCPUs (Intel Xeon).", "pymatgen, Ewald sums of magnetic dipoles: 1 s on 4 vCPUs (AMD EPYC).", "Together these used 50 vCPU-minutes."]}}